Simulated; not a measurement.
{"formula": "Mg5Rh2Au", "space_group": "Pbam", "property": "Bader charges", "method": {"name": "r²SCAN, with Bader's analysis of the density", "program": "our DFT code", "known_error": "In our tests on over 100 crystals, our DFT code's and VASP's mean charges of an element differed by 0.01 e in the median, and by about 0.3 e at most, in perchlorates, where our DFT code's match a calculation with all the electrons."}, "notes": ["Sites are numbered by element in the order of the structure's list, and are given only where an element's atoms differ by 0.05 e or more.", "A Bader charge is not an oxidation state: in a salt it's usually smaller, and in an alloy it also counts how the atoms share the space.", "Our own script averages the atoms' charges, and gives any maximum of the density on a bond between two like atoms of a non-metal or metalloid to those atoms.", "Electrons between the atoms, as in an electride, count as an atom's unless the density has a maximum there.", "The values leave out spin–orbit coupling."], "structure": {"cell": {"a": 5.595, "b": 10.982, "c": 4.344}, "sites": [["Mg", "2a", 0, 0, 0], ["Mg", "4g", 0.1002, 0.2621, 0], ["Mg", "4h", 0.1847, 0.6111, 0.5], ["Rh", "4h", 0.1708, 0.8624, 0.5], ["Au", "2c", 0, 0.5, 0]], "relaxed_in": "r²SCAN", "starting_structure": "a calculated one from the Alexandria database"}, "values": {"mean_charges_e": {"Mg": 1.53, "Rh": -2.63, "Au": -2.4}, "charges_of_unlike_sites_e": {"Mg1": 1.55, "Mg2": 1.5, "Mg3": 1.55}, "mean_basin_volumes_Å3": {"Mg": 6.0, "Rh": 35.0, "Au": 33.3}}, "ground_state": {"method": "r²SCAN", "program": "our DFT code", "energy_above_hull_meV_per_atom": 62, "magnetic_order": "none"}, "run_times": {"this_property": ["Our DFT code, r²SCAN single point with Bader charges (16 atoms, 360 k-points): 25 s on 16 vCPUs (Intel Xeon)."]}}